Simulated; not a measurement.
{"formula": "Ga2O3", "crystal": "β-Ga2O3", "space_group": "C2/m", "property": "how much a point defect lowers the lattice thermal conductivity", "of": {"defect": "Ce on Ga's site", "site": "4i (0.3412, 0, 0.1853)", "charge": 1, "unpaired_electrons": 0, "guest's_distance_from_that_site_in_r²SCAN_Å": 0.18, "masses_amu": {"Ce": 140.1, "Ga": 69.7}, "1e20_per_cm3_as_percent_of_the_atoms": 0.11}, "series": ["Defects on Ga's site in β-Ga2O3, at a charge of +1, as scatterers of heat", "Ce on Ga's site in β-Ga2O3, at each charge, as a scatterer of heat", "Ce on Ga's site in different crystals, at a charge of +1, as a scatterer of heat"], "method": {"programs": "VASP 6.6.1 for the forces, phono3py 4.13 for three-phonon scattering and the Boltzmann equation, FourPhonon 1.3 for four-phonon scattering, and our own scripts for the sum over the three lowest branches, isotope scattering (by Tamura's formula), relaxations, force constants and T-matrix", "steps": ["The defect's spin and starting structure were taken from a separate search of ours in VASP, among several structures.", "It was relaxed in r²SCAN in supercells of 90 and 160 sites, and from r²SCAN's structure in HSE06 and in PBEsol in 90, each at that method's own lattice constants, in a uniform background charge. Its distances and stretching constants are given for the large supercell in r²SCAN, and for the small one in the other two.", "In each of those, force constants were calculated for the guest and its first neighbours, and for any far-moved or spin-bearing atoms and their neighbours, by moves of ±0.02 Å, with symmetry used for equivalent atoms. In r²SCAN's small supercell that was done for the nearest 17 atoms, out to about the second neighbours, and every method takes the outer ones' part from there. HSE06 and PBEsol take the change from the small supercell to the large one from r²SCAN. Further out, to about 9 Å, the change in the force constants comes from the defect's strain and the pure crystal's third-order constants.", "Each phonon's rate of scattering is the T-matrix's, which holds to all orders for one defect in an endless crystal (after Mingo and others, 2010). It's averaged over the defect's orientations, multiplied by the concentration, and added to the phonon's other rates. A rate that is given for a frequency is a weighted mean over the phonons within about 12% of it, each scaled to it as the fourth power (or within about 20% and as the square, for the pure crystal's). So near a sharp resonance it can be far from the rate at that very frequency. Mass and bonds interfere, so their separate parts don't add up to the whole. A resonance here is a frequency at which one scattering channel's phase shift rises through an odd multiple of π/2, where that channel scatters as strongly as it can. It may be sharp or very broad, and is counted only if the shift goes on by at least 0.1π before it falls back. The shifts are found with the crystal's spectrum smoothed over about 0.2% of its highest frequency, so a resonance that needs a sharper feature of that spectrum, such as a flat band's edge, isn't counted. In 200 tests on coarser grids of frequencies and wavevectors, 96% gave the same result within 3%. In the others the lowest resonance moved by up to 60%, or was found on only one grid.", "The pure crystal was relaxed in each method, at 0 K and with no thermal expansion. HSE06's was relaxed in r²SCAN with the hybrid's change in the forces and stress added, as found in a supercell of 90 atoms.", "Its harmonic force constants come from moving each atom by ±0.02 Å, in r²SCAN in a supercell of 160 atoms. HSE06's and PBEsol's are those, plus the method's own difference from r²SCAN in 90 atoms. Each supercell has one k-point, away from Γ, and a cutoff of 420 eV. The dipoles' long-range part has VASP's Born charges in PBEsol, and the electronic permittivity in r²SCAN from our DFT code. It's multiplied by 1.05 in HSE06 and 0.91 in PBEsol, as fitted to their distant force constants.", "Its third- and fourth-order constants were fitted to the forces in small, randomly shaken supercells, in r²SCAN and in PBEsol. HSE06 has no fit of its own. It takes r²SCAN's, with the third order multiplied by 0.99, the ratio of the two methods' cubic forces in one shaken supercell.", "The conductivity is the lattice's alone, with three-phonon, four-phonon and natural isotope scattering, and is a mean over directions unless one is named. Relaxation times were summed over a mesh of 2,990 wavevectors, except in the three lowest branches, which our own script summed over 6,000 distinct ones that crowd towards Γ. There the three- and four-phonon rates are interpolated, with the three-phonon ones near Γ calculated on meshes two and four times as fine. For longer waves than were calculated, both are taken to fall as the square of the frequency. What the full solution of the Boltzmann equation adds to the relaxation times' result was taken from a mesh of 126 wavevectors, and the tunnelling between branches was added."], "known_error": "This method missed our pass mark against measurements at 300 K. For 11 impurities that give few free carriers, r²SCAN's added thermal resistivity is typically off by a factor of 1.6, either way, where the mark was 1.5. The worst three are off by 2.5 to 3, and the conductivity itself typically by 22%. Of 21 pairs of their samples that differ clearly, 15 are in the right order. A twelfth impurity gave no result. No oxide is in that check. It's much worse for dopants that give free carriers. For five in Si, 3C-SiC and GaN, the measured added resistivity is typically four times r²SCAN's, and can be far more, probably because the carriers' own scattering is left out. So these values aren't those of a crystal with that many free carriers. The change in the force constants is cut off beyond the nearest atoms, in every method alike. Against r²SCAN's own forces for a frozen sound wave, on ten dopants, that put the bonds' part of the scattering off by about 10% in the middle of the acoustic band, and by a typical factor of 1.5 (2.7 at worst) at the lowest frequencies tested, either way. Against published calculations of 12 defects, r²SCAN's added resistivity is within 40% for nine. For three shallow dopants it's about two to four times smaller than theirs, which we haven't explained."}, "results": {"r²SCAN": {"mean_conductivity_at_300_K_without_free_carriers_W_per_m_K": {"pure": 19.0, "1e17 per cm³": 19.0, "1e18 per cm³": 18.9, "1e19 per cm³": 17.8, "1e20 per cm³": 13.5, "1e21 per cm³": 7.03}, "defects_per_cm3_that_lower_it_by": {"a tenth": 1.8e+19, "half": 3.9e+20}, "with_1e20_defects_per_cm3": {"fall_at_300_K_percent": 29, "added_thermal_resistivity_at_300_K_m_K_per_kW": 22, "conductivity_at_300_K_with_part_of_the_scattering_W_per_m_K": {"the change of mass alone": 17.5, "the change of the bonds alone": 14.5}, "other_conductivities_W_per_m_K": {"along a, at 300 K": {"pure": 14.1, "with_defects": 10.0}, "along b, at 300 K": {"pure": 24.5, "with_defects": 17.6}, "across a and b, at 300 K": {"pure": 18.6, "with_defects": 12.8}, "at 200 K": {"pure": 32.5, "with_defects": 19.7}, "at 400 K": {"pure": 13.6, "with_defects": 10.4}, "at 600 K": {"pure": 8.71, "with_defects": 7.24}, "with boundaries that limit free paths to 20 nm, at 300 K": {"pure": 6.17, "with_defects": 5.12}, "with boundaries that limit free paths to 100 nm, at 300 K": {"pure": 10.2, "with_defects": 7.46}, "with boundaries that limit free paths to 1000 nm, at 300 K": {"pure": 15.0, "with_defects": 10.1}}, "below_which_half_of_the_heat_is_carried_by_relaxation_times_at_300_K": {"frequency_THz": {"pure": 2.3}, "free_path_nm": {"pure": 79}}, "mean_scattering_rates_of_phonons_at_300_K_per_ns": {"1 THz": {"by_the_defects": 1.2, "by_their_mass_alone": 0.091, "by_their_bonds_alone": 0.67, "in_the_pure_crystal": 16}, "1.5 THz": {"by_the_defects": 38, "by_their_mass_alone": 0.56, "by_their_bonds_alone": 5.7, "in_the_pure_crystal": 36}, "2 THz": {"by_the_defects": 82, "by_their_mass_alone": 2.6, "by_their_bonds_alone": 85, "in_the_pure_crystal": 63}, "3 THz": {"by_the_defects": 110, "by_their_mass_alone": 29, "by_their_bonds_alone": 70, "in_the_pure_crystal": 130}, "4 THz": {"by_the_defects": 85, "by_their_mass_alone": 40, "by_their_bonds_alone": 92, "in_the_pure_crystal": 210}, "6 THz": {"by_the_defects": 83, "by_their_mass_alone": 20, "by_their_bonds_alone": 76, "in_the_pure_crystal": 320}}}, "lowest_resonance": {"frequency_THz": 1.7}, "the_guest's_neighbours": [{"to": "3 O", "distance_Å": 2.15, "stretching_constant_eV_per_Å2": 9.4}, {"to": "1 O", "distance_Å": 2.27, "stretching_constant_eV_per_Å2": 5.8}, {"to": "2 O", "distance_Å": 2.32, "stretching_constant_eV_per_Å2": 4.5}], "Ga's_neighbours_in_the_pure_crystal": [{"to": "3 O", "distance_Å": 1.95, "stretching_constant_eV_per_Å2": 6.1}, {"to": "1 O", "distance_Å": 2.01, "stretching_constant_eV_per_Å2": 3.3}, {"to": "2 O", "distance_Å": 2.08, "stretching_constant_eV_per_Å2": 1.2}], "principal_stiffnesses_against_moving_that_atom_alone_eV_per_Å2": {"Ce": [15.9, 22.5, 27.3], "Ga in the pure crystal": [13.7, 18.4, 19.8]}}, "HSE06": {"mean_conductivity_at_300_K_without_free_carriers_W_per_m_K": {"pure": 16.4, "1e17 per cm³": 16.4, "1e18 per cm³": 16.3, "1e19 per cm³": 15.5, "1e20 per cm³": 12.2, "1e21 per cm³": 6.75}, "defects_per_cm3_that_lower_it_by": {"a tenth": 2.2e+19, "half": 5.2e+20}, "with_1e20_defects_per_cm3": {"fall_at_300_K_percent": 26, "added_thermal_resistivity_at_300_K_m_K_per_kW": 21, "conductivity_at_300_K_with_part_of_the_scattering_W_per_m_K": {"the change of mass alone": 15.3, "the change of the bonds alone": 13.1}, "other_conductivities_W_per_m_K": {"along a, at 300 K": {"pure": 12.1, "with_defects": 9.08}, "along b, at 300 K": {"pure": 20.9, "with_defects": 15.8}, "across a and b, at 300 K": {"pure": 16.3, "with_defects": 11.7}, "at 200 K": {"pure": 27.7, "with_defects": 17.9}, "at 400 K": {"pure": 11.8, "with_defects": 9.39}, "at 600 K": {"pure": 7.61, "with_defects": 6.54}, "with boundaries that limit free paths to 20 nm, at 300 K": {"pure": 5.65, "with_defects": 4.78}, "with boundaries that limit free paths to 100 nm, at 300 K": {"pure": 9.04, "with_defects": 6.88}, "with boundaries that limit free paths to 1000 nm, at 300 K": {"pure": 13.1, "with_defects": 9.32}}, "below_which_half_of_the_heat_is_carried_by_relaxation_times_at_300_K": {"frequency_THz": {"pure": 2.2}, "free_path_nm": {"pure": 74}}, "mean_scattering_rates_of_phonons_at_300_K_per_ns": {"1 THz": {"by_the_defects": 0.85, "by_their_mass_alone": 0.089, "by_their_bonds_alone": 0.48, "in_the_pure_crystal": 21}, "1.5 THz": {"by_the_defects": 17, "by_their_mass_alone": 0.56, "by_their_bonds_alone": 3.7, "in_the_pure_crystal": 47}, "2 THz": {"by_the_defects": 100, "by_their_mass_alone": 2.7, "by_their_bonds_alone": 43, "in_the_pure_crystal": 82}, "3 THz": {"by_the_defects": 110, "by_their_mass_alone": 34, "by_their_bonds_alone": 70, "in_the_pure_crystal": 160}, "4 THz": {"by_the_defects": 90, "by_their_mass_alone": 43, "by_their_bonds_alone": 96, "in_the_pure_crystal": 280}, "6 THz": {"by_the_defects": 86, "by_their_mass_alone": 20, "by_their_bonds_alone": 78, "in_the_pure_crystal": 380}}}, "lowest_resonance": {"frequency_THz": 1.8}, "the_guest's_neighbours": [{"to": "2 O", "distance_Å": 2.13, "stretching_constant_eV_per_Å2": 9.9}, {"to": "1 O", "distance_Å": 2.14, "stretching_constant_eV_per_Å2": 9.2}, {"to": "1 O", "distance_Å": 2.25, "stretching_constant_eV_per_Å2": 5.9}, {"to": "2 O", "distance_Å": 2.3, "stretching_constant_eV_per_Å2": 4.6}], "Ga's_neighbours_in_the_pure_crystal": [{"to": "2 O", "distance_Å": 1.94, "stretching_constant_eV_per_Å2": 5.8}, {"to": "1 O", "distance_Å": 1.94, "stretching_constant_eV_per_Å2": 5.4}, {"to": "1 O", "distance_Å": 2.01, "stretching_constant_eV_per_Å2": 3.1}, {"to": "2 O", "distance_Å": 2.08, "stretching_constant_eV_per_Å2": 0.8}], "principal_stiffnesses_against_moving_that_atom_alone_eV_per_Å2": {"Ce": [16.5, 23.0, 28.2], "Ga in the pure crystal": [13.3, 17.4, 19.4]}}, "PBEsol": {"mean_conductivity_at_300_K_without_free_carriers_W_per_m_K": {"pure": 17.2, "1e17 per cm³": 17.2, "1e18 per cm³": 17.1, "1e19 per cm³": 16.1, "1e20 per cm³": 12.3, "1e21 per cm³": 6.46}, "defects_per_cm3_that_lower_it_by": {"a tenth": 1.9e+19, "half": 4.1e+20}, "with_1e20_defects_per_cm3": {"fall_at_300_K_percent": 28, "added_thermal_resistivity_at_300_K_m_K_per_kW": 23, "conductivity_at_300_K_with_part_of_the_scattering_W_per_m_K": {"the change of mass alone": 15.9, "the change of the bonds alone": 13.2}, "other_conductivities_W_per_m_K": {"along a, at 300 K": {"pure": 12.5, "with_defects": 9.0}, "along b, at 300 K": {"pure": 22.4, "with_defects": 16.3}, "across a and b, at 300 K": {"pure": 16.8, "with_defects": 11.7}, "at 200 K": {"pure": 29.1, "with_defects": 17.9}, "at 400 K": {"pure": 12.3, "with_defects": 9.53}, "at 600 K": {"pure": 7.93, "with_defects": 6.65}, "with boundaries that limit free paths to 20 nm, at 300 K": {"pure": 5.83, "with_defects": 4.86}, "with boundaries that limit free paths to 100 nm, at 300 K": {"pure": 9.48, "with_defects": 7.02}, "with boundaries that limit free paths to 1000 nm, at 300 K": {"pure": 13.8, "with_defects": 9.46}}, "below_which_half_of_the_heat_is_carried_by_relaxation_times_at_300_K": {"frequency_THz": {"pure": 2.2}, "free_path_nm": {"pure": 72}}, "mean_scattering_rates_of_phonons_at_300_K_per_ns": {"1 THz": {"by_the_defects": 1.6, "by_their_mass_alone": 0.11, "by_their_bonds_alone": 0.85, "in_the_pure_crystal": 18}, "1.5 THz": {"by_the_defects": 58, "by_their_mass_alone": 0.67, "by_their_bonds_alone": 7.7, "in_the_pure_crystal": 40}, "2 THz": {"by_the_defects": 84, "by_their_mass_alone": 3.4, "by_their_bonds_alone": 98, "in_the_pure_crystal": 70}, "3 THz": {"by_the_defects": 110, "by_their_mass_alone": 36, "by_their_bonds_alone": 80, "in_the_pure_crystal": 140}, "4 THz": {"by_the_defects": 76, "by_their_mass_alone": 38, "by_their_bonds_alone": 80, "in_the_pure_crystal": 230}, "6 THz": {"by_the_defects": 83, "by_their_mass_alone": 16, "by_their_bonds_alone": 76, "in_the_pure_crystal": 350}}}, "lowest_resonance": {"frequency_THz": 1.7}, "the_guest's_neighbours": [{"to": "3 O", "distance_Å": 2.15, "stretching_constant_eV_per_Å2": 9.3}, {"to": "1 O", "distance_Å": 2.27, "stretching_constant_eV_per_Å2": 5.7}, {"to": "2 O", "distance_Å": 2.3, "stretching_constant_eV_per_Å2": 4.6}], "Ga's_neighbours_in_the_pure_crystal": [{"to": "3 O", "distance_Å": 1.95, "stretching_constant_eV_per_Å2": 5.7}, {"to": "1 O", "distance_Å": 2.02, "stretching_constant_eV_per_Å2": 3.2}, {"to": "2 O", "distance_Å": 2.08, "stretching_constant_eV_per_Å2": 1.2}], "principal_stiffnesses_against_moving_that_atom_alone_eV_per_Å2": {"Ce": [15.4, 21.7, 26.2], "Ga in the pure crystal": [12.6, 16.7, 18.4]}}}, "agreement": "At 300 K, 1e20 of these defects per cm³ lower the mean conductivity by 29% in r²SCAN, 26% in HSE06 and 28% in PBEsol. So the methods agree closely on the added resistivity, whose largest value is 1.09 times the smallest. Beside that of the Ga that it replaces, the guest's mean stiffness is 27% higher in r²SCAN, 35% higher in HSE06 and 33% higher in PBEsol. In every method the change of the bonds alone scatters more than that of mass. The lowest resonance is at 1.7 THz in r²SCAN, 1.8 THz in HSE06 and 1.7 THz in PBEsol.", "structure": {"host": {"cell_in_Å": {"r²SCAN": {"a": 12.276, "b": 3.047, "c": 5.822, "β": 103.8}, "HSE06": {"a": 12.285, "b": 3.042, "c": 5.807, "β": 103.736}, "PBEsol": {"a": 12.273, "b": 3.049, "c": 5.811, "β": 103.733}}, "sites_in_r²SCAN": [["Ga", "4i", 0.0907, 0.0, 0.295], ["Ga", "4i", 0.3412, 0.0, 0.1853], ["O", "4i", 0.1647, 0.0, 0.6094], ["O", "4i", 0.1733, 0.0, 0.0629], ["O", "4i", 0.4963, 0.0, 0.7561]], "starting_structure": "a measured one from the Crystallography Open Database"}, "the_guest's_place_in_r²SCAN_as_fractions_of_the_cell": [0.349, 0.0, 0.216], "nearby_atoms_in_r²SCAN_in_Å_from_the_guest_with_x_along_a_and_y_in_the_plane_of_a_and_b": [["Ce", 0.0, 0.0, 0.0], ["O", 2.14, 0.0, 0.22], ["O", -0.47, -1.77, 1.12], ["O", -0.47, 1.77, 1.12], ["O", -2.08, 0.0, -0.9], ["O", 0.11, -1.65, -1.63], ["O", 0.11, 1.65, -1.63], ["O", 1.04, 0.0, 2.88], ["Ga", -0.03, 3.15, -0.2], ["Ga", -0.03, -3.15, -0.2], ["Ga", 0.08, -1.59, 2.89], ["Ga", 0.08, 1.59, 2.89], ["Ga", -1.82, -1.56, -2.31], ["Ga", -1.82, 1.56, -2.31]]}, "notes": {"on all the methods": ["These values are for this defect alone, spread at random, with no clusters or precipitates. The higher concentrations may be far more than the crystal can dissolve.", "A charged defect comes with free carriers or with other defects that balance its charge, and their own scattering is left out, as is any heat that carriers conduct. For a shallow dopant, the free carriers can scatter more than the dopant does.", "The charge's pull on the ions is included only within the supercell. In 16 tests in r²SCAN, carrying it on to 11 Å by Coulomb's law typically raised the added resistivity by about 10% (from −4 to +21%), so it's probably a little low here, unless other charges screen that pull. The rates at the lowest frequencies typically rose by half, and at most nearly threefold, while some others fell. In 56 more tests it moved the lowest resonance by over 10% in about a tenth, and at most by a factor of two.", "Spin–orbit coupling is left out.", "In r²SCAN, the added resistivity at 1e20 per cm³ changes by 3.6% without the finest mesh of wavevectors, by relaxation times, and by 4.5% if the second neighbours' own force constants come from the strain alone.", "One of the pure crystal's shear moduli can be found from its long waves in two ways, which elasticity requires to agree. As speeds of sound, they differ by 8% in r²SCAN, probably from errors in the supercell's most distant force constants. ", "The pure crystal's own force constants and scattering rates were calculated once beforehand, in 1,291 core-hours, which the runs below leave out.", "VASP prints its BRMIX warning once in a charged cell's first, rough run, since that starts from neutral atoms' density. That one is harmless."]}, "run_times": ["r²SCAN relaxation in VASP, 3 runs (90 atoms): 846 to 1,947 s each on 16 vCPUs (AMD EPYC, Intel Xeon).", "r²SCAN force constants in VASP, 6 runs (90 atoms): 1,920 to 2,813 s each on 16 vCPUs (AMD EPYC, Intel Xeon).", "the change in the force constants, and the supercell's stability, 4 runs: 2 to 3 s each on 4 vCPUs (AMD EPYC, Intel Xeon).", "r²SCAN relaxation in VASP, 2 runs (160 atoms): 995 to 1,950 s each on 32 vCPUs (Intel Xeon).", "r²SCAN force constants in VASP, 5 runs (160 atoms): 2,303 to 7,074 s each on 32 vCPUs (AMD EPYC, Intel Xeon).", "the T-matrix, and the Boltzmann equation in phono3py, 3 runs: 131 to 156 s each on 16 vCPUs (AMD EPYC).", "the scattering's phase shifts, for any resonances, 3 runs: 63 to 82 s each on 16 vCPUs (AMD EPYC).", "HSE06 relaxation in VASP (90 atoms): 2,653 s on 32 vCPUs (AMD EPYC).", "HSE06 force constants in VASP, 5 runs (90 atoms): 3,851 to 5,346 s each on 32 vCPUs (AMD EPYC, Intel Xeon).", "PBEsol relaxation in VASP (90 atoms): 1,392 s on 16 vCPUs (AMD EPYC).", "PBEsol force constants in VASP (90 atoms): 2,782 s on 16 vCPUs (Intel Xeon)."]}